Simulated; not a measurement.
{"formula": "BaBiBr", "space_group": "P2_1/m", "property": "relaxed structure and formation energy", "method": {"name": "r²SCAN+rVV10", "program": "dft"}, "notes": ["A learned potential took the relaxation's first steps, and DFT finished it. No distortion of lower symmetry was looked for, except any that an order of spins or orbitals brings, so the crystal may be unstable against one.", "The values with spin–orbit coupling rest on a further run, with no atom moved. All the others leave it out.", "The hull is built from a list of measured and predicted phases of these elements, in the same method. Most of those were relaxed by a learned potential and then loosely by DFT, which in a few left the potential's cell as it was.", "Without spin–orbit coupling, which lowers free atoms of Tl, Pb, Bi and Po, the cohesive energy is too high.", "The formation energy is relative to bcc Ba, rhombohedral Bi and solid Br₂.", "Our list of phases has no other structure of this formula, so none was compared.", "Its two gaps alone don't show whether spin–orbit coupling has inverted the bands."], "caution": "Some of these results are doubtful; see the notes after them.", "structure": {"cell": {"a": 4.627, "b": 4.556, "c": 10.028, "beta": 90.59}, "sites": [["Ba", "2e", 0.2428, 0.25, 0.2837], ["Bi", "2e", 0.7239, 0.25, 0.0026], ["Br", "2e", 0.2535, 0.25, 0.6191]], "relaxed_in": "r²SCAN+rVV10", "before_relaxation": {"source": "a guess, made by putting other elements into another crystal's structure, and relaxing or resizing it with learned potentials", "space_group": "P2_1/m", "cell": {"a": 4.649, "b": 4.604, "c": 10.075, "beta": 90.38}, "sites": [["Ba", "2e", 0.2473, 0.25, 0.2826], ["Bi", "2e", 0.729, 0.25, 0.0011], ["Br", "2e", 0.2498, 0.25, 0.6191]]}}, "values": {"formation_energy_eV_per_atom": -1.708, "energy_above_hull_meV_per_atom": 0, "cohesive_energy_eV_per_atom": 3.79, "band_gap_eV": 0.0, "states_at_fermi_level_per_eV_per_atom": 0.011, "unenhanced_sommerfeld_coefficient_mJ_per_K2_per_mol_of_atoms": 0.03, "density_g_per_cm3": 6.7, "volume_Å3_per_atom": 35.23, "magnetic_order": "none", "formation_energy_with_spin_orbit_eV_per_atom": -1.703, "band_gap_with_spin_orbit_eV": 0.25, "dimensions_of_bonding": 3, "is_polar": false, "nearest_neighbours_Å": {"Bi–Bi": 3.08, "Ba–Br": 3.36}, "neighbours": {"Ba": "5 Br (1 at 3.36, 2 at 3.38 and 2 at 3.39 Å) and 4 Bi (1 at 3.61, 2 at 3.67 and 1 at 3.68 Å)", "Bi": "4 Bi (2 at 3.08 and 2 at 3.42 Å) and 4 Ba (1 at 3.61, 2 at 3.67 and 1 at 3.68 Å)", "Br": "5 Ba (1 at 3.36, 2 at 3.38 and 2 at 3.39 Å) [BrBa₅ square pyramid]"}, "lowest_mixture_of_other_formulas": [{"formula": "BaBi2", "space_group": "P2_1/m", "share_of_atoms": 0.5, "formation_energy_eV_per_atom": -0.817, "structure_is_by_analogy": true}, {"formula": "BaBr2", "space_group": "Pnma", "share_of_atoms": 0.5, "formation_energy_eV_per_atom": -2.556, "structure_is_from": "the Materials Project"}], "energy_above_that_mixture_meV_per_atom": -22}, "notes_on_the_results": {"notes": ["The states at the Fermi level are averaged over about 0.1 eV. The mesh of k-points doesn't resolve so few, so they and the Sommerfeld coefficient are only rough.", "Through its 5 Br, Ba shares edges with 8 Ba, and corners with 4 Ba (Ba–Br–Ba 147°). That count leaves out Bi.", "The relaxed crystal is itself among the listed phases, one built by analogy with a form of BaSbBr.", "No moments survive from a start with parallel spins.", "It has no gap, as the valence and conduction bands overlap, by at least 0.04 eV.", "Its bands, in r²SCAN+rVV10, touch or overlap only slightly, and that functional can close a real gap."], "on_the_method": {"known_error": "On compounds with a large volume per atom in our tests, it missed measured formation enthalpies by 0.06 eV per atom and volumes by 1.7% on average. Its competing phases and elements may have used any of our builds. Put on one zero, their energies agreed within 0.13 meV per atom in nine of ten, but about one magnetic run in fifty ended in another state."}}, "run_times": {"relaxation_and_ground_state": ["The learned potential PET-MAD, first guess at the structure, which DFT may not use (6 atoms): 8 s on 4 vCPUs (AMD EPYC).", "r²SCAN+rVV10 single point (6 atoms, 50 k-points, spin-polarised): 11 s on 4 vCPUs (Intel Xeon).", "r²SCAN+rVV10 relaxation, 2 runs (6 atoms): 7 s (196 k-points, 6 steps) and 20 s (100 k-points, 9 steps) on 16 vCPUs.", "r²SCAN+rVV10 single point with band energies, 2 runs (6 atoms, 100 k-points): 5 s (bands at 190 k-points) and 15 s (bands at 979 k-points) on 16 vCPUs (Intel Xeon).", "r²SCAN+rVV10 single point with band energies, 5 runs (6 atoms, 100 k-points): from 13 s (bands at 48 k-points) to 17 s (bands at 60 k-points) on 4 vCPUs (Intel Xeon), summing to 74 s.", "r²SCAN+rVV10 single point with density of states (6 atoms, 96 k-points, 768-point k-mesh for the density of states): 16 s on 16 vCPUs (Intel Xeon).", "r²SCAN+rVV10+SOC single point with density of states (6 atoms, 96 k-points, 768-point k-mesh for the density of states): 33 s on 16 vCPUs (Intel Xeon).", "r²SCAN+rVV10+SOC single point with band energies, 2 runs (6 atoms, 96 k-points): 11 s (bands at 16 k-points) and 15 s (with a search for the band edges over many further k-points) on 16 vCPUs (Intel Xeon).", "Together these used 39 vCPU-minutes."]}}